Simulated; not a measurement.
{"formula": "Cu2InSn2", "space_group": "C2/c", "property": "orbital make-up of the electronic states", "method": {"name": "r²SCAN, with Löwdin's projections of the states", "program": "our DFT code", "known_error": "In our tests on 61 crystals, our DFT code and VASP agreed within 0.05 eV on a centre and 1 point on a share nine times in ten, but another choice of orbitals often changes a share by 10 to 60% of itself, and typically moves a centre by 0.1 eV, or by 0.3 for an early metal's d and 0.7 for a metal's p."}, "notes": ["Our DFT code projects the states on free atoms' orbitals, made orthogonal by Löwdin's method, and our own script averages over energy, so counts and shares are approximate.", "A shell's centre is the mean energy of the middle 80% of its filled states, over all its element's atoms, and its marks are the means around their 10% and 90% points. Its count includes its share of the bonds, so a formally empty shell has one too.", "Energies are from the Fermi level, and states are counted down to −12 eV, or −17 for In 5s, In 5p, Sn 5s and Sn 5p. A shell may have gaps between its marks, so its centre is a mean and needn't be a level. Weight in a distant band can pull a mark far out, and the centre too.", "Densities of states are of both spins, and are converged to about 5%, except beside narrow peaks and in dips. Those at the Fermi level are averaged over about 0.1 eV, so beside a steep edge they take in its tail.", "The rest of the states lies in shells that aren't named, such as most elements' outer s, or in no orbital, as between the atoms. Most metals' empty p shells aren't projected on, so their neighbours' counts and shares take in part of that weight.", "These states are calculated without spin–orbit coupling, which would split In 5p and Sn 5p.", "The remaining notes are on the crystal's structure and ground state.", "r²SCAN puts grey tin, the reference for Sn, about 0.1 eV per atom too far below white tin, the metal (against the real difference in Mehl et al., arXiv:2010.07168). So a metal's formation energy can be about 0.1 eV too high for each Sn atom, as our fit to measured intermetallics also finds, with a wide scatter. That changes its energy above the hull only where elemental Sn is a competing phase."], "values": {"filled_shells": {"Cu 3d": {"electrons_per_atom": 9.7, "centre_eV": -3.68, "lower_mark_eV": -4.5, "upper_mark_eV": -2.9}, "In 5s": {"electrons_per_atom": 1.4, "centre_eV": -5.06, "lower_mark_eV": -8.1, "upper_mark_eV": -1.4}, "In 5p": {"electrons_per_atom": 2.0, "centre_eV": -3.42, "lower_mark_eV": -8.5, "upper_mark_eV": -0.6}, "Sn 5s": {"electrons_per_atom": 1.6, "centre_eV": -7.03, "lower_mark_eV": -9.7, "upper_mark_eV": -2.2}, "Sn 5p": {"electrons_per_atom": 2.6, "centre_eV": -2.97, "lower_mark_eV": -7.0, "upper_mark_eV": -0.6}}, "states_at_the_fermi_level_per_eV_per_atom": 0.3, "mean_states_per_eV_per_atom_in_ranges_from_the_fermi_level": {"−1.5 to 0 eV": 0.42, "−0.3 to 0 eV": 0.28, "0 to 0.3 eV": 0.36, "0 to 1.5 eV": 0.38}, "shares_at_the_fermi_level_percent": {"Sn 5p": 50, "In 5p": 16, "Cu 3d": 10, "Sn 5s": 9, "In 5s": 7, "the rest": 8}, "states_at_the_fermi_level_per_eV_per_atom_of_its_element": {"Cu 3d": 0.074, "In 5s": 0.11, "In 5p": 0.24, "Sn 5s": 0.068, "Sn 5p": 0.38}}, "structure": {"cell": {"a": 11.489, "b": 6.748, "c": 6.631, "beta": 125.44}, "sites": [["Cu", "8f", 0.078, 0.2444, 0.48], ["In", "4e", 0, 0.6024, 0.25], ["Sn", "8f", 0.178, 0.0818, 0.2368]], "relaxed_in": "r²SCAN", "starting_structure": "a calculated one from the Alexandria database"}, "ground_state": {"method": "r²SCAN", "program": "our DFT code", "energy_above_hull_meV_per_atom": 100, "magnetic_order": "none"}, "notes_on_the_results": {"notes": ["Within 1.5 eV of the Fermi level the density of states, per eV and atom and averaged over about 0.1 eV, is highest (0.56) at −1.20 eV. Within 1.5 eV of the Fermi level it is lowest (0.27) at −0.20 eV."]}, "run_times": {"this_property": ["Our DFT code, r²SCAN single point with density of states (10 atoms, 7×7×7 k-mesh, 12×12×12 k-mesh for the density of states): 33 s on 16 vCPUs (AMD EPYC)."]}}